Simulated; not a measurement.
{"formula": "LaFe2Ge2", "space_group": "I4/mmm", "property": "orbital make-up of the electronic states", "method": {"name": "r²SCAN, with Löwdin's projections of the states", "program": "our DFT code", "known_error": "In our tests on 61 crystals, our DFT code and VASP agreed within 0.05 eV on a centre and 1 point on a share nine times in ten, but another choice of orbitals often changes a share by 10 to 60% of itself, and typically moves a centre by 0.1 eV, or by 0.3 for an early metal's d and 0.7 for a metal's p."}, "notes": ["Our DFT code projects the states on free atoms' orbitals, made orthogonal by Löwdin's method, and our own script averages over energy, so counts and shares are approximate.", "A shell's centre is the mean energy of the middle 80% of its filled states, over all its element's atoms, and its marks are the means around their 10% and 90% points. Its count includes its share of the bonds, so a formally empty shell has one too.", "Energies are from the Fermi level, and states are counted down to −12 eV, or −17 for La 5d, Ge 4s and Ge 4p. A shell may have gaps between its marks, so its centre is a mean and needn't be a level. Weight in a distant band can pull a mark far out, and the centre too.", "Densities of states are of both spins, and are converged to about 5%, except beside narrow peaks and in dips. Those at the Fermi level are averaged over about 0.1 eV, so beside a steep edge they take in its tail.", "The rest of the states lies in shells that aren't named, such as most elements' outer s, or in no orbital, as between the atoms. Most metals' empty p shells aren't projected on, so their neighbours' counts and shares take in part of that weight.", "The d shell of La is wide enough to take in part of the neighbours' states, so its weight in the filled states and at the Fermi level can be too high.", "The f shell of La is empty in the free atom, so its count is mixed in from other states, and its weight in the filled states and at the Fermi level depends much on the projection.", "The remaining notes are on the crystal's structure and ground state.", "r²SCAN puts the magnetic metals Cr, Fe and Co too low in energy beside many of their compounds, so one that has been made can seem unstable, most of all where that element is among its competing phases.", "r²SCAN can give a metal moments that are too large, or that the real one lacks, and can choose the wrong order."], "structure": {"cell": {"a": 4.085, "c": 10.977}, "sites": [["La", "2a", 0, 0, 0], ["Fe", "4d", 0, 0.5, 0.25], ["Ge", "4e", 0, 0, 0.3788]], "relaxed_in": "r²SCAN", "starting_structure": "a calculated one from the Materials Project"}, "values": {"filled_shells": {"La 5d": {"electrons_per_atom": 2.3, "centre_eV": -2.6, "lower_mark_eV": -8.3, "upper_mark_eV": -0.4}, "La 4f": {"electrons_per_atom": 0.2, "centre_eV": -1.77, "lower_mark_eV": -5.4, "upper_mark_eV": -0.2}, "Fe 3d": {"electrons_per_atom": 6.7, "centre_eV": -2.71, "lower_mark_eV": -4.2, "upper_mark_eV": -0.5}, "Ge 4s": {"electrons_per_atom": 1.4, "centre_eV": -8.92, "lower_mark_eV": -10.1, "upper_mark_eV": -5.0}, "Ge 4p": {"electrons_per_atom": 3.2, "centre_eV": -2.93, "lower_mark_eV": -5.9, "upper_mark_eV": -0.9}}, "states_at_the_fermi_level_per_eV_per_atom": 0.55, "mean_states_per_eV_per_atom_in_ranges_from_the_fermi_level": {"−1.5 to 0 eV": 0.81, "−0.3 to 0 eV": 0.73, "0 to 0.3 eV": 0.31, "0 to 1.5 eV": 0.72}, "shares_at_the_fermi_level_percent": {"Fe 3d": 63, "La 5d": 14, "Ge 4p": 13, "La 4f": 3, "Ge 4s": 1, "the rest": 6}, "states_at_the_fermi_level_per_eV_per_atom_of_its_element": {"La 5d": 0.39, "La 4f": 0.082, "Fe 3d": 0.87, "Ge 4s": 0.017, "Ge 4p": 0.18}}, "ground_state": {"method": "r²SCAN", "program": "our DFT code", "energy_above_hull_meV_per_atom": 43, "magnetic_order": "ferromagnetic"}, "notes_on_the_results": {"notes": ["Within 1.5 eV of the Fermi level the density of states, per eV and atom and averaged over about 0.1 eV, is highest (1.23) at +1.05 eV. Within 1.5 eV of the Fermi level it is lowest (0.23) at +0.25 eV."]}, "run_times": {"this_property": ["Our DFT code, r²SCAN single point with density of states (5 atoms, 9×9×9 k-mesh, 17×17×17 k-mesh for the density of states, spin-polarised): 36 s on 16 vCPUs (AMD EPYC)."]}}